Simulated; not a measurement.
{"formula": "CuWO4", "space_group": "P-1", "property": "an insulator's band gap by Slater's half-occupation idea, a semilocal stand-in for GW", "method": {"name": "the DFT-1/2 method, starting from the crystal as relaxed in r²SCAN", "program": "VASP 6.6.1; Quantum ESPRESSO 7.5 for the free atoms' tabulated potentials", "run_in": "PBEsol-1/2", "in_general": "Ferreira, Marques and Teles's method (2008) adds to PBEsol the change in an atom's potential on losing half an electron, cut off to give the widest gap. It is self-consistent, without spin–orbit coupling. Against Tran and Blaha's measured gaps (2017), ours average 0.3 eV too wide for 32 semiconductors (at worst 1.0), and too narrow for five wide-gap oxides (0.5), seven wide-gap halides (1.0), and copper(I) oxide and halides (0.9). Quantum ESPRESSO's atomic code gives that change in the potential, and VASP the levels. Our own scripts trim the change, add it to the PAW data, choose the shells and radii, and find the band edges.", "caveats": ["The method is poor for magnets. In our tests the gaps of Fe₂O₃, MnO and NiO lay 0.6, 1.6 and 3.3 eV under the measured ones, Cr₂O₃'s wasn't widened, and CoO's and EuO's stayed closed. Both spins have the same correction here, but Doumont, Tran and Blaha (2019) did little better on the first five with one that depends on the spin. It can also err the other way: ferromagnetic GdN got a least direct gap of 1.9 eV, for a measured optical gap of 0.9 (Trodahl et al., 2007).", "Its base functional and its rule for d shells were kept here partly because the alternatives overshot measured gaps further, and this crystal may have been among those compared."]}, "notes": ["In plain PBEsol, the valence top's projection on the atoms' orbitals is 56% Cu d and 38% O p. Half an electron was taken from each of Cu 3d and O 2p.", "The method is poor for magnets. In our tests the gaps of Fe₂O₃, MnO and NiO lay 0.6, 1.6 and 3.3 eV under the measured ones, Cr₂O₃'s wasn't widened, and CoO's and EuO's stayed closed. Both spins have the same correction here, but Doumont, Tran and Blaha (2019) did little better on the first five with one that depends on the spin. It can also err the other way: ferromagnetic GdN got a least direct gap of 1.9 eV, for a measured optical gap of 0.9 (Trodahl et al., 2007)."], "caution": "Some of these results are doubtful; see the notes after them.", "structure": {"cell": {"a": 4.72, "b": 4.874, "c": 5.874, "alpha": 87.78, "beta": 82.03, "gamma": 86.96}, "sites": [["Cu", "2i", 0.0065, 0.2476, 0.3447], ["W", "2i", 0.4779, 0.2551, 0.8279], ["O", "2i", 0.2348, 0.9036, 0.3806], ["O", "2i", 0.2491, 0.4297, 0.649], ["O", "2i", 0.2832, 0.9485, 0.911], ["O", "2i", 0.2858, 0.4289, 0.1206]], "relaxed_in": "r²SCAN", "starting_structure": "a measured one from the Crystallography Open Database"}, "values": {"band_gap_in_PBEsol-1/2_in_eV": 0.64, "excess_of_the_least_direct_gap_over_the_band_gap_in_PBEsol-1/2_in_eV": 0.04}, "notes_on_the_results": {"notes": ["Band gap in PBEsol-1/2, by VASP, on the structure and in the magnetic order that r²SCAN gave: 0.64 eV, indirect. The least direct gap is 0.68 eV. That is in the zone of the magnetic cell, which is twice as large as the crystal's primitive cell and folds its bands. It began from free atoms with the ground state's moments, so a shell that has a choice of orbitals may have filled others than the ground state's.", "The radii were scanned on a coarser k-mesh, where plain PBEsol gives a gap of 0.52 eV. Each shell was scanned with the other kept shells corrected. With Cu 3d's potential cut off at 1.42, 1.66 and 1.95 Å, the gap is 0.63, 0.66 and 0.64 eV, against 0.50 without it, so 1.70 Å was taken, at the peak of a curve through those. With O 2p's potential cut off at 1.08, 1.26 and 1.47 Å, the gap is 0.58, 0.66 and 0.57 eV, against 0.00 without it, so 1.26 Å was taken.", "With the correction, the projection is 56% Cu d and 39% O p at the valence top, and 69% Cu d and 21% O p at the conduction bottom. Both edges have much Cu d in them. The correction lowers all of a shell's orbitals alike, so the method is unreliable for such a gap.", "Band gap in r²SCAN itself, by our DFT code in the ground state: 1.28 eV, indirect.", "Moments within atomic spheres in PBEsol-1/2: Cu 0.60 μB (r²SCAN has 0.68)."], "on_the_method": {"caveats": ["The least direct gap is 0.68 eV. That is in the zone of the magnetic cell, which is twice as large as the crystal's primitive cell and folds its bands. It began from free atoms with the ground state's moments, so a shell that has a choice of orbitals may have filled others than the ground state's.", "With the correction, the projection is 56% Cu d and 39% O p at the valence top, and 69% Cu d and 21% O p at the conduction bottom. Both edges have much Cu d in them. The correction lowers all of a shell's orbitals alike, so the method is unreliable for such a gap."]}}, "run_times": {"this_calculation": ["VASP, PBEsol-1/2 ground state and band-edge search, with the coarser runs that choose the correction (24 atoms, 36 k-points, spin-polarised): 69 min on 16 vCPUs (AMD EPYC)."]}}